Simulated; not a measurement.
{"subject": "Segregation of B in place of Si to the coincidence interface of tetragonal MoSi2(110) with N-terminated WC-type TaN(0001)", "series": ["Guests in place of Si at the coincidence interface of tetragonal MoSi2(110) with N-terminated WC-type TaN(0001), in which the guest changes", "B in place of Si at the interfaces of MoSi2 (C11b), in which the other material or the faces that meet changes"], "method": "Plane-wave PAW r²SCAN, at a cutoff of 510 eV, with no spin–orbit coupling, zero-point energy or entropy. The periodic cell has 141 sites and one guest for every 0.71 nm² of the interface, 9.0 Å from its images. Its size is fixed, and its second interface, whose atoms are held, is 14.3 Å away across the MoSi2. The learned potential PET-MAD proposed forms at the interface from 72 starts. r²SCAN relaxed 8 of those forms, mostly the likeliest to be lowest. The perfect crystal, in a cell of 81 sites, was searched likewise. Throughout, the perfect crystal included, the guest replaces one Si atom. It may prefer another sort of site, which isn't compared here. A guest beside a vacancy wasn't tried, and a large one may lie lower there. Nor was it tried on the sites of the TaN or inside that, where it may lie lower. Relaxations ran to 0.015 eV/Å, looser than the program's default, on 6 k-points with a Gaussian smearing of 0.25 eV. Each energy is a single point on 33 k-points, at a smearing of 0.15 eV, with a search for lower electronic states, extrapolated to no smearing. In those the program solves a few k-points and interpolates to the rest, which isn't its default, and the search's trials take a coarser mesh. The other cells' meshes are about as dense. The other methods are such single points on r²SCAN's lowest structures, scaled to their own volume of MoSi2: PBEsol (480 eV, lengths × 0.9978) and RPBE (480 eV, lengths × 1.0101). Neighbours are an element's atoms up to 1.25 times as far as its nearest. A segregation energy is a form's energy less that of the guest's lowest form in the perfect crystal, so a negative one means that the interface binds it. The perfect crystal's lowest form was also relaxed in r²SCAN in a cell of 432 sites. That changes its lowest energy by -0.05 eV in r²SCAN, -0.03 eV in PBEsol and -0.04 eV in RPBE, and the segregation energies count from there. Whether the guest would dissolve or precipitate isn't tested.", "known_errors": "In our tests on 6 cases at interfaces, twice the area moved the lowest segregation energy by 0.04 eV on average (8% of the mean size, and at most 0.11 eV), and the change in the work of separation by 0.07 eV on average (8% of the mean size, and at most 0.18 eV). Harder searches on other potentials found a form over 0.05 eV lower, in the bulk or at the interface, in none of 20 random cases, and on the faces in 4 of 20. None of those tests had a compound wire or SiO2. In MoSi2 and WSi2 a defect's energy can converge slowly with the cell's size. So a weak binding's sign may differ at a lower coverage. ", "lab_check": "Too few measurements could be compared to pass or fail our segregation energies at interfaces. Against the only one, a loosely measured enthalpy at Al's interface with Al₂O₃, r²SCAN bound the guest too weakly, by 57% of the measured size.", "clean_interface": {"method": "r²SCAN", "surface_cells_of_wire_and_partner": [4, 9], "angle_between_their_shortest_lattice_vectors_deg": 0.1, "wire_strain_percent": 0, "partner_principal_strains_percent": [2.8, 2.5], "wire_thickness_A": 14.3, "partner_thickness_A": 10.6, "wire_atoms_in_a_full_layer": 12, "wire_atoms_added_at_the_interface": 6, "wires_outer_layers": [{"atoms": 6, "spacing_from_the_partners_first_layer_A": 1.35}, {"atoms": 12, "spacing_from_the_partners_first_layer_A": 3.45}], "pairs_across_the_interface": {"Mo-N": {"shortest_A": 2.06, "within_2.7_A": {"pairs_per_nm2": 8.5, "mean_A": 2.26}}, "Mo-Ta": {"shortest_A": 2.85, "within_3.89_A": {"pairs_per_nm2": 7.1, "mean_A": 3.18}}, "Si-N": {"shortest_A": 1.71, "within_2.18_A": {"pairs_per_nm2": 9.9, "mean_A": 1.8}}, "Si-Ta": {"shortest_A": 2.56, "within_3.37_A": {"pairs_per_nm2": 7.1, "mean_A": 2.83}}}, "work_of_separation_J_m2": 3.42, "parted_face": "The faces keep the interface's own arrangement or number of atoms, so they aren't both perfect.", "work_of_adhesion_against_a_perfect_face_J_m2": 2.63, "work_of_parting_one_layer_within_the_wire_J_m2": 4.0, "found_by": "learned potentials' searches over translations and the number of the wire's formula units, with the lowest forms relaxed in r²SCAN. The orientation and termination were chosen, and the interface was kept sharp.", "antisites": "The clean interface already has Si near a site of the crystal's Mo (0.3 Å from the plane). Sites here are named by their atoms in the clean cell. So a guest or vacancy in such an atom's place is really on the other sublattice, and its binding includes that antisite's removal, while the other element in its place restores the crystal's order."}, "in_the_perfect_crystal": [{"form": "in place of Si", "r²SCAN": {"site_without_the_guest": {"neighbours": "9 Si at a mean 2.88 Å and 5 Mo at a mean 2.60 Å", "Voronoi_volume_A3": 13.4}, "guest_to_neighbours_A": {"Si": [2.38, 2.61, 2.61, 2.61, 2.62], "Mo": [2.51, 2.51, 2.51, 2.51, 2.77]}, "guest_Voronoi_volume_A3": 12.7, "largest_move_of_the_host_A": 0.09, "guest_Bader_charge_e": -0.56}}], "at_the_interface": [{"form": "in place of Si, on the plane", "such_places_per_nm2": 1.41, "r²SCAN": {"site_without_the_guest": {"neighbours": "1 N at a mean 1.72 Å", "Voronoi_volume_A3": 14.4}, "guest_off_that_site_A": 0.89, "guest_to_neighbours_A": {"N": [1.35]}, "guest_Voronoi_volume_A3": 15.0, "largest_move_of_the_host_A": 0.31, "guest_Bader_charge_e": 0.85, "segregation_energy_eV": -1.04}}, {"form": "in place of Si, on the plane", "such_places_per_nm2": 1.41, "r²SCAN": {"site_without_the_guest": {"neighbours": "1 N at a mean 1.71 Å and 2 Si at a mean 2.31 Å", "Voronoi_volume_A3": 16.0}, "guest_off_that_site_A": 0.74, "guest_to_neighbours_A": {"N": [1.39]}, "guest_Voronoi_volume_A3": 13.2, "largest_move_of_the_host_A": 0.23, "guest_Bader_charge_e": 0.69, "segregation_energy_eV": -0.99}}, {"form": "in place of Si, 1.5 Å from the plane", "such_places_per_nm2": 1.41, "r²SCAN": {"site_without_the_guest": {"neighbours": "5 Mo at a mean 2.59 Å and 6 Si at a mean 2.68 Å", "Voronoi_volume_A3": 13.3}, "guest_off_that_site_A": 0.85, "guest_to_neighbours_A": {"Si": [2.02, 2.08], "Mo": [2.19, 2.35, 2.43]}, "guest_Voronoi_volume_A3": 13.6, "largest_move_of_the_host_A": 0.15, "guest_Bader_charge_e": -1.16, "segregation_energy_eV": -0.64}}, {"form": "in place of Si, 2.1 Å from the plane", "such_places_per_nm2": 1.41, "r²SCAN": {"site_without_the_guest": {"neighbours": "5 Si at a mean 2.55 Å and 4 Mo at a mean 2.59 Å", "Voronoi_volume_A3": 13.7}, "guest_to_neighbours_A": {"Si": [2.16, 2.32, 2.34, 2.54], "Mo": [2.45, 2.48, 2.53, 2.59]}, "guest_Voronoi_volume_A3": 12.0, "largest_move_of_the_host_A": 0.24, "guest_Bader_charge_e": -0.73, "segregation_energy_eV": -0.58}}, {"form": "off its site, 0.2 Å from the plane, with one Si site left empty 2.3 Å away", "such_places_per_nm2": 1.41, "r²SCAN": {"site_without_the_guest": {"neighbours": "5 Si at a mean 2.56 Å and 4 Mo at a mean 2.58 Å", "Voronoi_volume_A3": 13.7}, "guest_off_that_site_A": 2.28, "guest_to_neighbours_A": {"N": [1.52], "Si": [2.08, 2.19, 2.36]}, "guest_Voronoi_volume_A3": 12.4, "largest_move_of_the_host_A": 1.16, "guest_Bader_charge_e": 0.09, "segregation_energy_eV": -0.57}}, {"form": "in place of Si, on the plane", "such_places_per_nm2": 1.41, "r²SCAN": {"site_without_the_guest": {"neighbours": "2 N at a mean 1.81 Å and 2 Mo at a mean 2.61 Å", "Voronoi_volume_A3": 13.9}, "guest_off_that_site_A": 0.72, "guest_to_neighbours_A": {"N": [1.38]}, "guest_Voronoi_volume_A3": 13.6, "largest_move_of_the_host_A": 0.21, "guest_Bader_charge_e": 0.83, "segregation_energy_eV": -0.44}}, {"form": "in place of Si, on the plane (the tightest site)", "such_places_per_nm2": 1.41, "r²SCAN": {"site_without_the_guest": {"neighbours": "3 N at a mean 1.84 Å", "Voronoi_volume_A3": 13.0}, "guest_off_that_site_A": 1.16, "guest_to_neighbours_A": {"N": [1.37]}, "guest_Voronoi_volume_A3": 14.2, "largest_move_of_the_host_A": 0.32, "guest_Bader_charge_e": 0.83, "segregation_energy_eV": -0.39}}, {"form": "in place of Si, 2.0 Å from the plane (the roomiest site)", "such_places_per_nm2": 1.41, "r²SCAN": {"site_without_the_guest": {"neighbours": "4 Si at a mean 2.54 Å and 4 Mo at a mean 2.61 Å", "Voronoi_volume_A3": 16.4}, "guest_to_neighbours_A": {"Si": [2.22, 2.28, 2.37, 2.44], "Mo": [2.34, 2.5, 2.6, 2.78]}, "guest_Voronoi_volume_A3": 14.0, "largest_move_of_the_host_A": 0.31, "guest_Bader_charge_e": -0.65, "segregation_energy_eV": -0.27}}], "lowest_form": {"segregation_energy_eV": {"r²SCAN": -1.04, "PBEsol": -0.87, "RPBE": -0.97}, "agreement": "The methods agree on the sign. In r²SCAN, PBEsol and RPBE the interface binds the guest. They span 0.17 eV, or 16% of the largest."}, "cohesion": {"method": "The cell is parted between its two materials by 13 Å of vacuum, with a dipole correction, and relaxed. The change in the work of separation is the guest's energy on the faces less that in its lowest form at the interface (Rice and Wang's measure), so a positive one strengthens it and a negative one embrittles it. This is ideal brittle parting, with no plasticity, and it matters only as far as the guest gathers there. r²SCAN relaxed 7 of the potential's forms on the faces. The two materials stay joined at the cell's second interface.", "lab_check": "This sort missed its lab check, of the sign of a guest's effect on adhesion. With the guest in the lowest form that counted on either face, r²SCAN (in some cases r²SCAN+rVV10) had the right sign in 12 of 13 cases where it lowers a measured adhesion, and in 6 of 11 where it raises one (3 of 11 before we found values on oxides' faces unsound, and stopped counting them). With the guest kept on the wire's face those were 9 of 13 and 9 of 11. Most of the measurements are loose, and a bare face can be far more reactive than a real one.", "doubts": ["Some of these results are doubtful; see the notes after them."], "with_the_guest_on_the_face_of_the_wire": {"form": "in place of Si, 0.9 Å beneath the outermost plane of the face of MoSi2, though open to the vacuum", "r²SCAN": {"site_without_the_guest": {"neighbours": "3 Si at a mean 2.63 Å and 2 Mo at a mean 2.53 Å"}, "guest_off_that_site_A": 0.99, "guest_to_neighbours_A": {"Si": [2.05, 2.06, 2.16], "Mo": [2.14, 2.31]}, "largest_move_of_the_host_A": 0.21, "guest_Bader_charge_e": -1.5, "change_in_work_function_eV": 0.06, "segregation_energy_eV": -1.34}, "change_in_work_of_separation_eV_per_guest": {"r²SCAN": -0.3, "PBEsol": -0.32, "RPBE": -0.22}, "at_this_coverage": {"r²SCAN": {"J_m2": -0.07, "percent_of_the_clean_work": -2.0}}, "agreement": "The methods agree on the sign. In r²SCAN, PBEsol and RPBE it lowers the work of separation of the interface. They span 0.10 eV, or 31% of the largest."}, "with_the_guest_on_the_face_of_the_other_material": {"form": "0.5 Å beyond the outermost plane of the face of TaN, with one Si site left empty on the other face", "r²SCAN": {"site_without_the_guest": {"neighbours": "2 Si at a mean 2.45 Å and 3 Mo at a mean 2.56 Å"}, "guest_to_neighbours_A": {"N": [1.48, 1.49, 1.49]}, "largest_move_of_the_host_A": 0.75, "guest_Bader_charge_e": 2.19, "change_in_work_function_eV": -0.14, "segregation_energy_eV": -1.3}, "change_in_work_of_separation_eV_per_guest": {"r²SCAN": -0.26, "PBEsol": -0.37, "RPBE": -0.13}, "at_this_coverage": {"r²SCAN": {"J_m2": -0.06, "percent_of_the_clean_work": -1.7}}, "agreement": "The methods agree on the sign. In r²SCAN, PBEsol and RPBE it lowers the work of this parting, which isn't the easiest. They span 0.24 eV, or 65% of the largest."}, "notes_on_the_results": {"doubts": ["In r²SCAN, on the faces, the cell without the guest is magnetic, which may be an artefact.", "So its faces are metastable, and the value of a guest that disturbs them is unsure by up to about 0.9 eV."]}}, "structure": {"about": "The lowest form at the interface, relaxed in r²SCAN, in Å, from the guest outwards. The interface is normal to z.", "cell": [[9.035, 0.0, 0.0], [4.496, 7.837, 0.0], [0.503, -0.389, 24.841]], "atoms": "B 0.00 0.00 0.00; N 0.04 -0.16 1.34; Mo -0.19 0.45 -2.03; Si -1.39 2.46 -0.34; Si -0.24 -2.09 -1.97; Si 2.04 -0.90 -1.89; Ta 0.05 1.61 2.60; Ta -1.53 -1.03 2.56; N -1.45 2.45 1.37; Ta 1.54 -1.00 2.64; N 1.59 2.57 1.35; Si -2.46 -1.02 -1.99; Si 2.15 1.63 -2.03; N 3.13 -0.11 1.32; N -3.12 -0.06 1.36; N 1.51 -2.79 1.40; N -1.44 -2.87 1.35; Mo 0.31 -3.57 -0.13; Mo 3.04 -1.94 0.31; Si -2.50 1.51 -2.16; Si -0.01 3.01 -2.15; N 0.01 -0.17 4.06; Ta -2.96 1.60 2.64; Ta 3.00 1.61 2.63; Si 2.13 3.82 0.24; Si -1.27 -0.31 -4.28; Si 0.99 1.00 -4.29; Ta 0.03 -3.68 2.67; Mo 1.00 -1.61 -4.24; Si 4.60 0.71 0.41; Mo 2.16 -3.67 -2.03; Mo -2.33 -3.60 -2.11; Mo 4.36 0.28 -2.05; N -1.47 2.44 4.08; N 1.52 2.46 4.09; Mo -1.26 2.29 -4.29; N -2.98 -0.16 4.09; N 3.03 -0.17 4.11; N -1.47 -2.76 4.09; N 1.54 -2.76 4.10; N 4.53 2.37 1.26; Ta -4.48 -1.03 2.67; Si -1.23 -2.92 -4.29; Si 3.25 -0.34 -4.27; Ta -3.00 -3.60 2.68; Si -4.57 -2.34 -1.87; N -4.51 -2.77 1.38; Si 4.39 2.78 -2.02; Si -3.56 0.96 -4.34; Ta 0.02 1.57 5.51; Si 1.02 3.62 -4.34; Ta -1.48 -1.04 5.50; Mo -3.52 -1.63 -4.29; Ta 1.52 -1.04 5.52; Mo 3.26 2.29 -4.30; Ta -2.99 1.57 5.50; Ta 3.03 1.57 5.52; Mo -0.14 0.35 -6.55; N 4.53 2.44 4.09; Ta 0.03 -3.65 5.52; N -4.51 -2.77 4.13; Si -0.11 -2.25 -6.56; N 0.02 -0.18 6.95; Si 2.11 -0.96 -6.55; Si -2.41 -0.97 -6.56; Si 2.13 1.66 -6.56; Si -2.39 1.66 -6.57; Ta -4.50 -1.04 5.52; Si -0.16 2.96 -6.57; Ta -2.98 -3.65 5.52; N -1.49 2.43 6.91; Ta -5.99 -3.65 2.64; N 1.52 2.44 6.93; N -2.98 -0.17 6.91; N 3.03 -0.17 6.93; N -1.47 -2.79 6.92; N 1.53 -2.78 6.91; Si -5.77 -2.93 -4.24; Mo 2.14 -3.56 -6.55; Mo -2.38 -3.57 -6.57; Si 5.52 3.61 -4.25; Mo 4.38 0.35 -6.57; Si -4.64 -2.25 -6.56; Si 4.37 2.96 -6.55; Ta 0.01 1.55 8.44; Ta -1.50 -1.06 8.39; N 4.53 2.43 6.91; Ta 1.52 -1.06 8.45; N -4.50 -2.79 6.91; Si -1.26 -0.29 -8.82; Si 0.97 1.01 -8.81; Ta -6.00 -3.65 5.51; Mo 1.00 -1.59 -8.82; Ta -3.00 1.58 8.37; Ta 3.03 1.55 8.43; Ta 0.05 -3.68 8.37; Mo -1.27 2.32 -8.82; Si -1.27 -2.90 -8.85; Si 3.27 -0.29 -8.85; Ta -4.47 -1.07 8.35; Ta -2.98 -3.64 8.35; Si -3.54 1.00 -8.85; Si 1.00 3.65 -8.84; Mo -3.52 -1.59 -8.85; N -0.09 -0.25 9.66; Mo 3.25 2.33 -8.82; N -1.51 2.43 9.57; N 1.51 2.58 9.58; N 1.53 -2.82 9.57; N 3.17 -0.27 9.59; N -3.03 -0.21 9.70; N -1.52 -2.81 9.70; N 4.51 2.41 9.57; Si -5.78 -2.90 -8.83; Ta -6.02 -3.68 8.36; N -4.50 -2.80 9.65; Si 5.53 3.65 -8.83; Mo -0.16 0.37 -11.06; Si -0.13 -2.22 -11.10; Si 2.15 1.70 -11.00; Si 2.13 -0.96 -11.10; Si -0.67 -0.59 11.36; Si -2.42 -0.94 -11.16; Si -2.39 1.68 -11.10; Si -0.17 3.02 -11.10; Mo -0.83 2.01 11.55; Si -3.01 0.62 11.35; Mo 2.14 -3.53 -11.05; Mo -3.02 -1.95 11.24; Si 1.45 3.11 11.30; Si -0.78 -3.22 11.35; Mo 1.50 -2.02 11.55; Si 3.59 -0.58 11.30; Si 1.54 0.69 11.79; Mo -2.38 -3.53 -11.13; Mo 4.39 0.38 -11.13; Si 4.35 2.98 -11.06; Mo 3.80 2.00 11.52; Si -4.62 -2.21 -11.22; Si -5.21 -3.21 11.29; Si 5.98 3.26 11.70"}, "run_times": ["relaxations with the learned potential PET-MAD, which propose the guest's sites, 3 runs (81 to 141 atoms): 52 to 356 s each on 16 vCPUs (AMD EPYC, Intel Xeon).", "r²SCAN relaxation, 27 runs (81 to 141 atoms): 67 to 3,751 s each on 8 vCPUs (AMD EPYC, AMD EPYC 9755, Intel Xeon, Intel Xeon 6975P-C).", "r²SCAN single point, with a search for lower electronic states, in the DFT code, 4 runs (81 atoms): 231 to 540 s each on 8 vCPUs (AMD EPYC, Intel Xeon).", "PBEsol stresses of the perfect crystal, for its lattice, in the DFT code (3 atoms): 20 s on 16 vCPUs (AMD EPYC).", "PBEsol single point, with a search for lower electronic states, in the DFT code, 4 runs (81 atoms): 78 to 196 s each on 8 vCPUs (AMD EPYC).", "RPBE stresses of the perfect crystal, for its lattice, in the DFT code (3 atoms): 19 s on 16 vCPUs (AMD EPYC).", "RPBE single point, with a search for lower electronic states, in the DFT code, 4 runs (81 atoms): 85 to 504 s each on 8 vCPUs (AMD EPYC, Intel Xeon).", "r²SCAN single point, with a search for lower electronic states, in the DFT code, 2 runs (141 atoms): 48 to 127 s each on one H200.", "r²SCAN single point, with a search for lower electronic states, in the DFT code, 8 runs (141 atoms): 731 to 2,299 s each on 16 vCPUs (AMD EPYC, Intel Xeon).", "PBEsol single point, with a search for lower electronic states, in the DFT code (141 atoms): 1,200 s on 16 vCPUs (Intel Xeon).", "PBEsol single point, with a search for lower electronic states, in the DFT code, 2 runs (141 atoms): 24 to 34 s each on one H200.", "RPBE single point, with a search for lower electronic states, in the DFT code (141 atoms): 431 s on 16 vCPUs (AMD EPYC).", "RPBE single point, with a search for lower electronic states, in the DFT code, 2 runs (141 atoms): 24 to 45 s each on one H200.", "r²SCAN single point, with a search for lower electronic states, in the DFT code, 5 runs (141 to 432 atoms): 49 to 131 s each on one H100.", "PBEsol single point, with a search for lower electronic states, in the DFT code, 4 runs (141 to 432 atoms): 21 to 41 s each on one H100.", "RPBE single point, with a search for lower electronic states, in the DFT code, 4 runs (141 to 432 atoms): 19 to 55 s each on one H100.", "rev-vdW-DF2 stresses of the perfect crystal, for its lattice, in the DFT code (3 atoms): 36 s on 16 vCPUs (Intel Xeon).", "rev-vdW-DF2 single point, with a search for lower electronic states, in the DFT code, 2 runs (81 atoms): 101 to 112 s each on 8 vCPUs (AMD EPYC).", "r²SCAN relaxation (432 atoms): 19 s on one H100.", "rev-vdW-DF2 single point, with a search for lower electronic states, in the DFT code, 2 runs (432 atoms): 21 to 34 s each on one H100."]}